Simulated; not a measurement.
{"film": "amorphous In–Ga oxide (In:Ga = 1:2)", "defect": "one added H", "method": "Plane-wave PAW DFT in VASP 6.6.1, with the potentials In_d, Ga_d_GW, Zn, O and H, at 450 eV, in a periodic amorphous cell of about 72 metal atoms, made self-consistent at the one k-point (¼, ¼, ¼). Each run begins with a rough one in PBEsol, which in a charged cell gives a BRMIX warning, as it starts from neutral atoms. Every run is a single point at a structure that r²SCAN relaxed in our DFT code, in a cell that a learned potential had quenched. A defect's structure is a minimum from a search about one site. It needn't be the lowest there, nor its charge the stable one. The cell has one defect for about 100 O, and a uniform background cancels any charge. Its O are matched to the perfect film's by the least movement, which also names any vacant site, and a distance from the defect is from the nearest of that site and its H. r²SCAN and LAK are meta-GGAs, and HSE06 is a screened hybrid. A shift is a core electron's binding energy, as XPS sees it, less its element's mean in the perfect cell. An initial-state shift has no hole, and is that of the depth of r²SCAN's 1s level, for the metals too. A shift with the hole comes from the cost in total energy of taking an electron from one atom's O 1s, In 3d, Ga 2p or Zn 2p shell and out of the cell, while the valence electrons relax, without spin, and the atoms and the other core electrons are held. That cost less the 1s level's depth is set against its mean over eight O, or two atoms of that metal, drawn at random from the perfect cell, and the difference is added to the initial-state shift. A defect's cell is aligned with the perfect one on the levels of the half of the atoms that lie furthest from the defect. The atoms described are any hydroxyl's O, the nearest metal to any H on metal and, where electrons are trapped, the nearby metal or pair of metals whose spheres gain most s electrons in r²SCAN. Beside an H, those must also match the metals that hold the electrons in our DFT code. If that leaves no O or no metal, the most changed one is added, which is that within 4 Å whose 1s level the defect moves most, up or down. In, Ga and Zn count as bonded to O within 2.65, 2.35 and 2.5 Å, and to H within 2.45, 2.2 and 2.25, and H to O within 1.3.", "film's_making": "The film is modelled by 8 cubic, periodic and stoichiometric cells of 180 atoms, with no surface and no hydrogen of their own. A learned potential cooled each from a melt, at 10 K/ps from 1,900 to 700 K, at no pressure. r²SCAN relaxed the cells to zero pressure, though a cube keeps a shear stress of about 1 GPa, and aged them: it put a vacancy (neutral, and +2) or a proton at each O, or a hydride beside each metal atom, relaxed, undid that and relaxed again, and kept any form that was over 0.04 eV lower with no O–O or metal–metal bond. A wider search can still find lower ones. A sputtered or ALD film isn't made so, and its structure may differ.", "known_errors": "An initial-state shift can have the wrong sign beside a defect: in our first 450 or so defects, r²SCAN's hole added 0.4 to 1.0 eV at a hydroxyl, and took 0.3 to 1.0 eV from a metal with trapped electrons, 0.2 ± 0.1 from a hydride's metal and 0.1 ± 0.2 from an O beside a vacancy. Beside a charged defect that was alone, with no free carriers, the shifts would be roughly 0.2 eV higher for each positive charge and lower for each negative one, which can be 100% of them, and that isn't added. The few drawn atoms leave the zero of the shifts with a hole unsure by about 0.04 eV, or 8% of a shift of 0.5 eV. In five defects' cells, a cutoff of 600 eV or four k-points moved r²SCAN's shifts by at most 0.01 eV, or 2% of their mean size. Between gases, such shifts were within about 5% of those of PySCF with all electrons, though each metal had only two or three gases. No larger cell was tried, and no second code has repeated a film.", "lab_check": "Against hydroxyls' measured O 1s shifts in eight crystalline hydroxides and oxyhydroxides, r²SCAN's were 14% (0.16 eV) off on average, mostly too small, which passes our bar of 25%. LAK's and HSE06's were 12% off. In amorphous InGaZnO₄, ZnGa₂O₄ and ZnAl₂O₄, seven separations of O 1s from a metal's line, less the same in that metal's own oxide, were 92% (0.23 eV) off in r²SCAN, which misses that bar, though the sources themselves scatter by 0.1 to 0.3 eV. The shifts of metal–metal bonds in GaSe and InSe had the right sign and were 33% too small, but are too few for a test. No shift at a vacancy or a hydride was checked.", "series": "XPS shifts: added H atoms in amorphous In–Ga oxide (In:Ga = 1:2)", "cell": {"name": "cell 2, site 164", "atoms_with_no_defect": "In24 Ga48 O108", "side_Å": 13.1, "film's_density_g/cm³": 5.82}, "charge": "−1", "hydrogen_is": "H on metal", "atoms_within_4_Å_of_the_defect_or_described_below,_by_their_numbers_in_this_cell,_xyz_in_Å": "H 180: 0.00 0.00 0.00; In 1: -0.54 1.29 1.08; Ga 62: 0.15 -0.83 -1.75; O 157: 1.70 0.20 -1.60; O 135: 0.08 -2.38 -0.77; O 134: -2.50 1.13 0.23; O 79: 1.41 -1.54 1.96; O 99: -1.48 -0.25 -2.44; O 167: -0.64 0.06 2.80; O 144: -0.51 2.59 -1.28; Ga 69: 3.04 0.83 -0.52; O 164: 0.98 2.79 1.40; In 22: 1.68 -2.86 0.40; O 168: 3.13 0.65 1.34; Ga 26: 0.47 -1.19 3.49; In 0: -3.46 0.24 -1.42; O 174: 0.96 -1.62 -3.32; Ga 35: 1.13 3.40 -1.42; In 16: -1.14 1.86 -3.19; O 165: -1.59 3.27 1.38; Ga 68: -2.50 2.98 -0.41; O 163: 2.76 2.71 -0.78", "about_this_form": ["This form came from a search for H on metal, which usually isn't the lowest at this charge: in r²SCAN a hydroxyl beside a metal–metal bond is often lower."], "atoms": [{"line": "O 1s of atom 174", "is": "the most changed O within 4 Å", "neighbours_(and_how_many_O_each_metal_has)": "Ga at 1.85 Å (5 O), Ga at 1.93 Å (4 O), In at 2.09 Å (6 O)", "from_the_defect_Å": 3.81, "in_the_perfect_film": "Ga at 1.86 Å (4 O), Ga at 1.87 Å (5 O), In at 2.09 Å (6 O)", "moved_from_there_Å": 0.16, "initial-state_shift_in_r²SCAN_eV": -0.59, "of_which_the_change_from_the_perfect_film_eV": -0.42, "shift_with_the_hole_eV": {"r²SCAN": -0.55, "LAK": -0.55, "HSE06": -0.56}}, {"line": "In 3d of atom 1", "is": "the nearest metal to an H on metal", "neighbours": "O at 2.12, 2.15, 2.16 and 2.26 Å; H at 1.77 Å; nearest metal Ga at 2.99 Å", "from_the_defect_Å": 1.77, "in_the_perfect_film": "O at 2.06, 2.11, 2.12, 2.14 and 2.31 Å; nearest metal Ga at 3.08 Å", "moved_from_there_Å": 0.73, "initial-state_shift_in_r²SCAN_eV": -0.22, "of_which_the_change_from_the_perfect_film_eV": -0.33, "shift_with_the_hole_eV": {"r²SCAN": -0.36, "LAK": -0.4, "HSE06": -0.41}}], "other_atoms_within_4_Å": {"columns": "the atom (and its neighbours), its distance from the defect in Å, its initial-state shift in r²SCAN, and the change in that from the perfect film, in eV", "rows": ["Ga 62 (4 O and 1 H, was 4 O) 1.94 -0.21 -0.05", "O 157 (InGa2) 2.34 -0.33 -0.24", "O 135 (In2Ga) 2.50 -0.12 -0.21", "O 134 (In2Ga2) 2.76 -0.63 -0.11", "O 79 (In2Ga) 2.86 -0.49 -0.11", "O 99 (In3Ga) 2.87 0.14 -0.21", "O 167 (In2Ga) 2.87 -0.44 -0.26", "O 144 (InGa2) 2.93 -0.29 0.10", "Ga 69 (4 O) 3.19 0.04 -0.22", "O 164 (In2Ga) 3.27 -0.27 -0.34", "In 22 (5 O) 3.34 -0.23 -0.04", "O 168 (InGa2) 3.47 0.42 -0.07", "Ga 26 (4 O) 3.71 -0.14 -0.06", "In 0 (6 O, was 5 O) 3.75 -0.29 -0.14", "Ga 35 (4 O) 3.85 0.14 0.01", "In 16 (6 O) 3.87 -0.21 0.00", "O 165 (In2Ga2) 3.89 -0.25 -0.11", "Ga 68 (6 O) 3.91 -0.34 0.07", "O 163 (Ga3) 3.94 0.46 -0.15"]}, "initial-state_shifts_in_r²SCAN_of_the_cell's_108_O": {"mean_change_from_the_perfect_film_of_the_12_within_4_Å_eV": -0.18, "greatest_eV": {"here": 0.77, "at_the_same_sites_in_the_perfect_film": 0.82}, "number_over_+0.8_eV": {"here": 0, "at_the_same_sites_in_the_perfect_film": 1}}, "rough_addition_to_the_shifts_beside_the_defect_if_it_were_alone,_with_no_background_or_free_carriers,_as_a_point_charge_in_the_film's_calculated_static_permittivity_eV": -0.2, "mean_seconds_for_one_hole_on_16_vCPUs,_with_the_last_two_starting_from_r²SCAN's_orbitals": {"the start in PBEsol": 308, "r²SCAN": 558, "LAK": 598, "HSE06": 2706}, "run_times": ["r²SCAN ground state, with core levels and field gradients, in VASP, 2 runs (180 to 181 atoms): 728 to 780 s each on 16 vCPUs (AMD EPYC).", "single points with a core hole in r²SCAN, then LAK, then HSE06, in VASP, 2 runs (181 atoms): 4,013 to 4,328 s each on 16 vCPUs (AMD EPYC, Intel Xeon).", "LAK ground state, with core levels and field gradients, in VASP (181 atoms): 1,492 s on 16 vCPUs (Intel Xeon).", "HSE06 ground state, with core levels and field gradients, in VASP (181 atoms): 3,210 s on 16 vCPUs (Intel Xeon)."]}